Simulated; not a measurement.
{"formula": "BiMnO3", "space_group": "C2/c", "property": "relaxed structure and ground state", "method": {"name": "r²SCAN+D4", "program": "dft", "in_general": "The crystal is relaxed with density functional theory in a plane-wave PAW code, using r²SCAN+D4, with spin. That is r²SCAN, a meta-GGA functional, with the D4 correction for dispersion forces. DFT starts from a learned potential's guess (PET-MAD or PET-OMat) where that lies near the starting structure, and from the starting structure too where the guess goes far. A few collinear magnetic orders are tried wherever a moment survives, and the relaxation keeps the starting symmetry unless such an order lowers it. All this is at 0 K, for perfectly ordered crystals, without zero-point energy, spin–orbit coupling or a Hubbard U. D4 adds an attraction between pairs of atoms, whose strength goes by their elements, their numbers of neighbours and their estimated charges, and a term for triples. For many elements the pairs' strength can change abruptly with the number of neighbours, which put steps of up to 40 meV per atom in the energies of their measured crystals as we scaled the cells. Such steps turned up with Be, Na, Mg, K, Ca, Cr, Mn, Fe, Co, Ni, Rb, Sr, Tc, Ru, Pd, In, Sn, Cs, Ba, Eu, Re, Os, Tl and Pb, though seldom with some of them. Smaller ones, of up to about 7 meV per atom, also turned up with some of the other elements, most often Mo and W.", "caveats": ["The ground state's runs didn't search the filling of the open d or f shell, so a state of lower energy, perhaps with a gap, may have been missed."]}, "notes": ["The dispersion term of r²SCAN+D4 can change abruptly with an atom's number of neighbours. As we scaled measured crystals' cells, this put steps of up to 36 meV per atom in the energies of some with Mn. We didn't check this crystal or its elements' references for such a step. One could make its cell and energy wrong."], "structure": {"cell": {"a": 9.557, "b": 5.509, "c": 9.649, "beta": 108.09}, "sites": [["Bi", "8f", 0.1334, 0.2119, 0.6269], ["Mn", "4c", 0.25, 0.25, 0], ["Mn", "4e", 0, 0.2425, 0.25], ["O", "8f", 0.0905, 0.1918, 0.0831], ["O", "8f", 0.1589, 0.4655, 0.381], ["O", "8f", 0.1498, 0.0379, 0.842]], "relaxed_in": "r²SCAN+D4", "starting_structure": "a calculated one from the Materials Project", "before_relaxation": {"space_group": "C2/c", "cell": {"a": 9.709, "b": 5.7, "c": 10, "beta": 110.85}, "sites": [["Bi", "8f", 0.137, 0.2177, 0.6236], ["Mn", "4c", 0.25, 0.25, 0], ["Mn", "4e", 0, 0.213, 0.25], ["O", "8f", 0.096, 0.1747, 0.079], ["O", "8f", 0.1464, 0.4334, 0.3716], ["O", "8f", 0.1494, 0.0433, 0.8344]]}}, "values": {"volume_Å3_per_atom": 12.07, "density_g_per_cm3": 8.58, "formation_energy_eV_per_atom": -1.732, "band_gap_eV": 0.0, "magnetic_order": "ferromagnetic", "net_spin_moment_μB_per_formula_unit": 4.0, "largest_atomic_spin_moment_μB": 3.8}, "notes_on_the_results": {"notes": ["Relaxed BiMnO₃: space group C2/c, 20 atoms in the primitive cell, 12.07 Å³ per atom, 8.58 g/cm³", "Neighbours: Bi has 8 O at 2.23 to 2.98 Å [1 more O at 3.12 Å]. Mn1 has 6 O (2 at 1.92, 2 at 1.96 and 2 at 1.98 Å) [MnO₆ octahedron, angles 84 to 96°]. Mn2 has 6 O (2 at 2.05, 2 at 2.07 and 2 at 2.11 Å) [MnO₆ octahedron, angles 81 to 107°]. O1 has 2 Mn at 1.96 and 2.07 Å (150° apart) and 2 Bi at 2.28 and 2.45 Å. O2 has 2 Mn at 1.98 and 2.05 Å and 3 Bi (1 at 2.23, 1 at 2.83 and 1 at 2.98 Å). O3 has 2 Mn at 1.92 and 2.11 Å and 3 Bi (1 at 2.25, 1 at 2.69 and 1 at 2.97 Å). The shortest Bi–Mn distance is 3.17 Å, Bi–Bi 3.75 Å and Mn–Mn 3.89 Å.", "Formation energy: −1.732 eV per atom, from rhombohedral Bi (space group R-3m), antiferromagnetic δ-Mn (space group Im-3m, not its usual form) and O₂ molecules.", "Magnetism: ferromagnetic, with a net moment of 4.00 μB per formula unit (μ₀M = 0.772 T). The pairs that O bridges at over 140° are Mn–O–Mn at 3.89 to 3.97 Å (150 to 160°). The moments within atomic spheres, whose radii are about 0.4 of each atom's shortest bond and so grow with it, are Mn1 3.01, Mn2 3.80, O2 0.03 μB.", "This is the lowest state found from 15 collinear starts. On the structure relaxed from parallel spins, rougher runs with fewer k-points give the states these energies in meV per Mn, by the share of pairs that are opposed: parallel, 0; half of Mn1–Mn2 at 3.89 Å, none at 3.91 Å, none at 3.97 Å and 1/3 of Mn1–Mn1 at 5.51 Å, +19.9; all of Mn1–Mn2 at 3.89 Å, none at 3.91 Å, none at 3.97 Å and 2/3 of Mn1–Mn1 at 5.51 Å, +51; all of Mn1–Mn2 at 3.89 Å, all at 3.91 Å, all at 3.97 Å and none of Mn1–Mn1 at 5.51 Å, +207. An order that turns over less often, as with two layers up and two down, or unevenly, as with one spin in four, lies closer to parallel spins, at +19.9 meV per Mn in the rougher runs, but isn't counted as the best other state. The list leaves out further states, from +65 up.", "Band gap (r²SCAN+D4): none, as the valence and conduction bands overlap, by at least 0.12 eV. The density of states at the Fermi level, averaged over about 0.1 eV, is 0.03 per eV per atom. Its spin polarisation is 100%, in favour of the majority spin. It is a half-metal: the minority spin has a gap of 2.94 eV, with the Fermi level 1.93 eV above the gap's lower edge."]}, "run_times": {"this_calculation": ["r²SCAN+D4 single point (20 atoms, 32 k-points, spin-polarised): 41 s on 4 vCPUs (Intel Xeon).", "r²SCAN+D4 single point, 24 runs (spin-polarised): from 5 s (20 atoms, 81 k-points, light settings) to 71 s (40 atoms, 84 k-points) on 16 vCPUs, summing to 8.4 min.", "r²SCAN+D4 relaxation, 6 runs (spin-polarised): from 21 s (20 atoms, 81 k-points, 9 steps) to 74 s (40 atoms, 48 k-points, 8 steps) on 16 vCPUs, summing to 4.0 min.", "r²SCAN+D4 single point with band energies, 3 runs (20 atoms, 405 k-points, spin-polarised): from 22 s (bands at 26 k-points) to 44 s (bands at 242 k-points) on 16 vCPUs (AMD EPYC), summing to 97 s.", "Together these used 3.8 vCPU-hours."]}}